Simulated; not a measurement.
{"formula": "CsMnBi", "space_group": "P4/nmm", "property": "magnetocrystalline anisotropy and orbital moments", "method": {"name": "r²SCAN with spin–orbit coupling, in the projected form, by second variation", "program": "dft", "known_error": "On insulators with first-row d³ or high-spin d⁵ ions in our tests, it missed the measured anisotropy by up to 0.35 meV per magnetic atom. On eight of those in the DFT code, second variation missed by up to 0.13 meV, which was half of that crystal's measured value, and gave the wrong sign for one with a tiny anisotropy. r²SCAN has no unique form for spins that can tilt. On 60 random magnets with small cells, in the DFT code but with older PAW data and coarser k-meshes, the spin–orbit part in its multicollinear form, which we trust less, differed from the projected form's by a median of 21%, and had the other sign for 6. In the projected form, second variation came within 10% of self-consistent runs for 56 of the 58 of those that had both."}, "notes": ["In the calculated order, spins are opposed in all of the Mn–Mn pairs at 3.42 Å and in none at 4.84 Å. The real crystal's pattern can be another.", "With so heavy an element, second variation can be a third off a self-consistent result.", "None of the insulators with first-row d³ or high-spin d⁵ ions that we set against measurement had a measured anisotropy over 0.3 meV per magnetic atom. Where the calculated one was larger, PBE and r²SCAN have differed by as much as a factor of two or three.", "The anisotropy is for 0 K, and includes the dipolar energy. We haven't tested the orbital moments against measurements.", "The remaining notes are on the crystal's structure and ground state.", "The ground state's two gaps alone don't show whether spin–orbit coupling has inverted the bands.", "Without spin–orbit coupling, the gap in r²SCAN+rVV10 of a compound of Pb, Bi or Po can be far wider than the real one, as it is in PbTe and Bi₂Te₃.", "With spin–orbit coupling a gap in r²SCAN+rVV10 is usually too narrow, unless the bands are inverted, so it needn't be nearer the real one than the gap without.", "r²SCAN+rVV10 can choose the wrong magnetic order, or give one to a crystal that really has none."], "values": {"anisotropy_constant_MJ_per_m3": 2.11, "anisotropy_energy_meV_per_magnetic_atom": 1.4, "easy_axis": "c", "direction_is_clear_of_the_known_error": true, "orbital_moments_μB": {"spins along c": {"Mn": 0.077}, "spins along a": {"Mn": 0.053}}}, "structure": {"origin_choice": 2, "cell": {"a": 4.841, "c": 9}, "sites": [["Cs", "2c", 0.25, 0.25, 0.3549], ["Mn", "2a", 0.75, 0.25, 0], ["Bi", "2c", 0.25, 0.25, 0.825]], "relaxed_in": "r²SCAN+rVV10", "starting_structure": "a calculated one from the Materials Project"}, "measured": ["The measured direction of the moments is along c, at 8.5 K, by neutron diffraction, on a powder (Schucht et al., Zeitschrift für anorganische und allgemeine Chemie, 1999).", "A measured direction is that of the real order, which may not be the calculated one, and can change with temperature."], "ground_state": {"method": "r²SCAN+rVV10", "program": "dft", "energy_above_hull_meV_per_atom": 0, "magnetic_order": "antiferromagnetic"}, "notes_on_the_results": {"notes": ["Spin–orbit coupling is added to the collinear state by second variation. In r²SCAN the spin moments within atomic spheres are Mn ±4.38 μB. Without spin–orbit coupling, and on a rough k-mesh, the gap is about 1.0 eV.", "The easy axis is c. Spins at right angles to it, along a, cost 1.39 meV per magnetic atom more, so K = 2.11 MJ/m³, to within about 0.02 from the k-points and their smearing.", "In meV per magnetic atom, the energy along a less that along c is made of +1.33 from spin–orbit coupling in second variation and +0.05 from the dipolar fields between the atoms (without a sample's shape). Half the change in each element's spin–orbit energy is Cs −0.04, Mn +0.30, Bi +0.78. That splits what two elements cause together equally between them, and would add up to the first part if second order were exact.", "Orbital moments are means over a site's atoms, projected on orthogonalised (Löwdin) atomic orbitals, in second variation, and positive where parallel to the atom's spin.", "The dipolar part is summed over the spin density of the run without spin–orbit coupling. It leaves out each atom's field on itself, taking an atom to be all the points that lie nearest to it.", "In its projected form, r²SCAN sees the spin density only along the direction that is being tested, so a tilt of the spins away from that direction has no exchange field.", "The finest k-mesh has 288 points, with a smearing of 0.05 eV. The directions are compared by their free energies at that smearing. The PAW data and the cutoff, of 528 eV, are the defaults of the DFT code."]}, "run_times": {"this_property": ["r²SCAN single point (12 atoms, 36 k-points, spin-polarised): 20 s on 4 vCPUs (Intel Xeon).", "NumPy and SciPy, dipolar sum over the spin density: 8 s on 4 vCPUs (Intel Xeon).", "r²SCAN single point with force-theorem magnetic anisotropy, continued from the converged state, 2 runs (12 atoms, 36 k-points, spin-polarised): 90 s and 3.6 min (288-point k-mesh for the non-self-consistent bands) on 4 vCPUs (Intel Xeon).", "Together these used 22 vCPU-minutes."]}}